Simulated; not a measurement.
{"step": "H2O2* + Cl* → OOH* + HCl*", "face": "Mo(110)", "about": "Part of a network of reactions for the thermal atomic layer deposition of Mo on itself. The slab was cut from the crystal at rev-vdW-DF2's lattice (a = 3.149 Å), and is 6.7 Å thick, with its lowest 50% of atoms held. In rev-vdW-DF2's tests of this slab with Cl, CO and an adatom, a finer k-mesh than the energies' moved an energy of adsorption by up to 0.03 eV (1.5%), a wider cell (where the site was the same) by 0.02 eV (0.8%), and more held layers by 0.02 eV (0.9%), where the percentages are of those energies' mean size. ", "method": "Plane-wave PAW DFT in our DFT code. rev-vdW-DF2 made the structures and vibrations, from starts that learned potentials proposed, and r²SCAN+rVV10, optB88-vdW and RPBE are single points on those structures. optB88-vdW is close kin to rev-vdW-DF2, so their agreement shows little, and RPBE has no dispersion, so it binds large fragments too weakly. A star marks what is adsorbed. Each fragment is alone in its cell on a clean face, where a film that grows is crowded and rough. Energies are electronic, with no zero-point energy unless they say so. The slab is Mo64, with its lowest 32 atoms held, in a cell of 1.12 nm² by 22.5 Å, with a dipole correction. Its k-mesh is 2×2 shifted for structures and 3×3 for energies, which are extrapolated from a Gaussian smearing of 0.2 eV. Each energy had a search for lower electronic states. rev-vdW-DF2's also tested for a magnet, and the other methods have spin only where it found one. Reactants and products are each at their lowest found, and apart, from runs that aren't among those timed here.", "search": "The learned potential PET-MAD began 36 scans and 80 guesses with the bonds half made, and refined the lowest.", "known_errors": ["Against 9 binding energies of H, O and small molecules on Ru, Rh and Ir, derived from measurements, the mean absolute error was 0.33 eV (29% of the mean size) in rev-vdW-DF2, 0.49 (43%) in r²SCAN+rVV10, 0.33 (29%) in optB88-vdW and 0.29 (25%) in RPBE. In rev-vdW-DF2, all of them were too strong. RPBE's error is mostly that of NH₃ and two alkanes, which it binds too weakly or not at all. In rev-vdW-DF2, 7 differences between them of over 0.2 eV (0.61 on average) were 25% off, and 100% had the right sign. So rev-vdW-DF2 missed our pass mark (0.2 eV and 25%, with differences under 50% off and 85% right in sign). Trends between faces are barely tested. No measured case had a halogen, a precursor or a large ligand, or was on Mo or a compound.", "A random 162 steps were searched again on PET-MAD alone, about three times as hard and from another seed. In rev-vdW-DF2 its top was over 0.1 eV lower (about 14% of a typical barrier) in 24, and that much higher in 11. Only 10 of the lower ones were converged saddles that lead to the products, and those were at most 0.5 eV lower.", "As a test of the program alone, VASP made r²SCAN+rVV10 single points on the same structures for 1099 steps of smaller fragments without spin. Its barriers differed from our DFT code's by a mean 0.004 eV (0.6% of their mean size), and by at most 0.03."], "outcome": "Its barrier is unknown, which doesn't show that the step is slow. The search with the potential found no path from these reactants to these products.", "notes": ["H2O2* has no energy, as it relaxed to 2 OH*.", "OOH* has no energy, as it relaxed to OH* + O*."], "run_times": ["a search for a fragment's poses with the learned potential PET-MAD (68 atoms): 184 s on 16 vCPUs (AMD EPYC).", "a search for a step's saddles with the learned potential PET-MAD (69 atoms): 1,131 s on 16 vCPUs (AMD EPYC)."]}